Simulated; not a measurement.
{"formula": "LaAuS2", "space_group": "Pnnm", "property": "electronic permittivity and Born charges", "method": {"name": "HSE06 perturbation theory, with the ions held, on the structure from r²SCAN+rVV10", "program": "dft", "known_error": "In our tests of HSE06 on 19 crystals without moments, the electronic permittivity was typically 2% from the measured one, and at worst 35% too low."}, "notes": ["Those differ slightly, which adds to the error of any difference between the runs, and can by itself fail a check.", "The indices and the reflectance, at normal incidence, hold well below the gap and above the vibrations, and the polarisability is by Clausius and Mossotti's relation. A single permittivity is a mean over directions, and the single index and the reflectance follow from the mean electronic permittivity. The principal indices are listed lowest first, and the birefringence is their spread.", "Tensors have x along a and y in the plane of a and b, and a Born tensor is that of the atom at its site's listed position, with a row for each direction of the field.", "The structure's stability wasn't tested in HSE06.", "The values leave out spin–orbit coupling.", "The remaining notes are on the crystal's structure and ground state.", "The gap in r²SCAN+rVV10 is typically 20 to 30% too narrow, by our tests.", "With spin–orbit coupling a gap in r²SCAN+rVV10 is usually too narrow, so it needn't be nearer the real one than the gap without."], "values": {"electronic_permittivity": 6.41, "refractive_index": 2.53, "principal_refractive_indices": [2.423, 2.535, 2.634], "birefringence": 0.211, "reflectance_below_the_gap": 0.188, "electronic_polarisability_Å3_per_formula_unit": 15.5, "electronic_permittivity_tensor": [[6.42, 0, 0], [0, 6.94, 0], [0, 0, 5.87]], "born_charges_e": [{"site": "La", "mean": 4.53, "tensor": [[4.1, -0.24, 0], [0.32, 4.8, 0], [0, 0, 4.7]]}, {"site": "Au", "mean": 0.13, "tensor": [[0.36, -0.21, 0], [-0.36, 0.32, 0], [0, 0, -0.28]]}, {"site": "S", "mean": -2.33, "tensor": [[-2.23, -0.59, 0], [-0.57, -2.56, 0], [0, 0, -2.21]]}]}, "structure": {"cell": {"a": 6.178, "b": 7.369, "c": 4.428}, "sites": [["La", "2a", 0, 0, 0], ["Au", "2c", 0, 0.5, 0], ["S", "4g", 0.2974, 0.3086, 0]], "relaxed_in": "r²SCAN+rVV10", "starting_structure": "a calculated one from the Alexandria database"}, "ground_state": {"method": "r²SCAN+rVV10", "program": "dft", "energy_above_hull_meV_per_atom": 59, "magnetic_order": "none"}, "notes_on_the_results": {"notes": ["The field's first k-mesh was too coarse, so HSE06's response is from a finer one.", "The remaining notes are on the crystal's structure and ground state.", "An estimate puts this formula's other structure higher. It rests on a stored DFT result in the DFT code's r²SCAN, shifted by a fit to the scale of the DFT code's r²SCAN+rVV10. Only the shift depends on a structure that a learned potential relaxed."]}, "run_times": {"this_property": ["HSE06 single point (8 atoms, 24 k-points): 11 s on 16 vCPUs (AMD EPYC).", "HSE06 DFPT permittivity and Born charges with their ground state (8 atoms, 24 k-points): 7.5 min on 16 vCPUs (AMD EPYC).", "r²SCAN DFPT permittivity and Born charges with their ground state (8 atoms, 24 k-points): 62 s on 4 vCPUs (AMD EPYC).", "r²SCAN DFPT permittivity and Born charges with their ground state (8 atoms, 72 k-points, further k-points of its own for the field's response): 18 s on 16 vCPUs (AMD EPYC).", "HSE06 DFPT permittivity and Born charges with their ground state (8 atoms, 108 k-points, further k-points of its own for the field's response): 2.2 min on 32 vCPUs (AMD EPYC).", "Together these used 3.4 vCPU-hours."]}}